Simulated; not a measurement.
{"formula": "Sr2Ir2O7", "space_group": "Fd-3m", "property": "optical response and colour of a metal", "method": {"name": "r²SCAN", "program": "dft", "known_error": "In our tests on 21 metals, its reflectance near 633 nm missed the measured one by 4 percentage points in the median, but by 19 to 28 in copper, TiN and AuAl₂, and in an earlier test by 38 in VN."}, "notes": ["The spectrum is that of independent particles, without local fields or spin–orbit coupling. The free electrons' damping isn't calculated, but taken as 0.1 eV. The transitions between bands are smeared by 0.1 eV, and their lifetimes, which would smooth peaks and dips, are left out.", "A reflectance is a flat surface's at normal incidence, and the colour is that of its mirror reflection in daylight. They and ε are means over polarisations. The film is free-standing and has that mean ε, and the sunlight is AM1.5G. The sphere is far smaller than the wavelength, and a value for a range is a mean over photon energy. The dip is the lowest clear local minimum from 390 to 750 nm, and its place is only rough.", "These are the figures of the magnetic order that is given, and can change much with that order. The plasma energy and colour can be far off if the moments are false.", "The lowest plasmon is taken as the first energy at which ε₁ rises through zero with an ε₂ under 2, or under 5 if that zero is sharp. The strongest peak of energy loss can lie far higher.", "The remaining notes are on the crystal's structure and ground state.", "Without a U, r²SCAN can turn an insulating oxide or halide with moments into a metal.", "r²SCAN can give a metal moments that are too large, or that the real one lacks, and can choose the wrong order."], "caution": "The crystal's structure or ground state is in some doubt; see the notes after the results.", "structure": {"origin_choice": 2, "cell": {"a": 10.43}, "sites": [["Sr", "16c", 0, 0, 0], ["Ir", "16d", 0.5, 0.5, 0.5], ["O", "8a", 0.125, 0.125, 0.125], ["O", "48f", 0.433, 0.125, 0.125]], "relaxed_in": "r²SCAN", "starting_structure": "a calculated one from the Alexandria database"}, "values": {"unscreened_plasma_energy_of_free_electrons_eV": 2.23, "lowest_plasmon_eV": 1.94, "interband_onset_eV": null, "width_of_clear_window_above_plasmon_eV": 0.13, "reflectance_percent": {"450 nm": 13, "550 nm": 7, "633 nm": 11, "650 nm": 29}, "permittivity_at_633_nm": {"ε1": 0.24, "ε2": 0.79}, "dip_in_reflectance": {"wavelength_nm": 610, "reflectance_percent": 4}, "interband_ε2": {"0.5 eV": 39, "0.75 eV": 33, "1 eV": 18, "1.25 eV": 6.2, "1.5 eV": 2.0, "2 eV": 0.78, "3 eV": 2.5, "5 eV": 3.2}, "colour_CIELAB": {"L*": 35, "a*": 11, "b*": -15, "C*": 18}, "sunlight_absorbed_by_an_opaque_piece_percent": 53, "daylight_through_a_10_nm_film_percent": 86, "absorption_of_a_small_sphere_in_water_um2_per_um3": {"400 to 700 nm": 12, "700 to 1350 nm": 32}, "mean_interband_ε2_from_800_to_2500_nm": 18}, "ground_state": {"method": "r²SCAN", "program": "dft", "energy_above_hull_meV_per_atom": 70, "magnetic_order": "ferromagnetic"}, "notes_on_the_results": {"notes": ["With the transitions between bands, the lowest plasmon lies at 1.94 eV, where the mean ε₁ rises through zero and ε₂, with the free electrons' part, is 0.79.", "Up to 8 eV, the mean ε₂ of the transitions between bands has local peaks of 5.9 at 3.7 eV, 5.1 at 4.4 eV, 3.6 at 5.6 eV and 5.3 at 7.4 eV. It is already over 1 at 0.3 eV, the lowest energy that is looked at, so no onset is given. But it falls under 1 higher up. Counting only energies below 5 eV, it stays there longest from 1.80 eV, and that stretch ends at 2.06 eV. It stays under 1 from the plasmon up to 2.06 eV, which is a clear window of 0.13 eV.", "Between 0.5 and 5 eV, a small sphere of it in water absorbs with its most prominent peak at 1.66 eV, where its cross-section for each volume is 114 μm² per μm³ and ε is −3.3 + 1.5i. The sphere's plasmon needs ε₁ near −3.5 and a small ε₂.", "The remaining notes are on the crystal's structure and ground state.", "The crystal lies 70 meV per atom above another structure of this formula, one built by analogy with a form of Sr₂Sb₂O₇, in space group Imma.", "Spin–orbit coupling takes the ground state's density of states at the Fermi level from 0.55 to 0.39 per eV per atom. So large a change may come from a sharp peak, and is then unreliable."]}, "run_times": {"this_property": ["r²SCAN single point with independent-particle optics (22 atoms, 432 k-points, 130 empty bands, spin-polarised): 11 min on 16 vCPUs (AMD EPYC)."]}}